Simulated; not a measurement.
{"formula": "CsRbSe5", "space_group": "Cm", "property": "band gap", "method": {"name": "HSE06, without phonons or spin–orbit coupling, but for the values that name the coupling", "program": "dft", "known_error": "In our tests on 150 semiconductors to which it gave 1 to 4 eV, HSE06 missed the measured gap by 0.3 eV on average, and was up to about 1 eV too narrow in ionic ones."}, "notes": ["Coordinates of k are in the reciprocal axes of the conventional cell."], "values": {"band_gap_eV": 1.63, "gap_type": "indirect", "valence_top_at": "Γ", "conduction_bottom_at": "zone-boundary point k = (1, 0, −0.5)", "least_direct_gap_eV": 1.72, "least_direct_gap_at": "zone-boundary point k = (1, 0, −0.5)", "band_gap_with_spin_orbit_eV": 1.6}, "structure": {"cell": {"a": 11.301, "b": 8.588, "c": 5.172, "beta": 116.88}, "sites": [["Cs", "2a", 0, 0, 0], ["Rb", "2a", 0.3642, 0, 0.7259], ["Se", "2a", 0.6806, 0, 0.367], ["Se", "4b", 0.1037, 0.2788, 0.6216], ["Se", "4b", 0.2623, 0.2754, 0.1132]], "relaxed_in": "r²SCAN+rVV10", "starting_structure": "a calculated one from the Open Quantum Materials Database"}, "ground_state": {"method": "r²SCAN+rVV10", "program": "dft", "energy_above_hull_meV_per_atom": 13, "band_gap_eV": 1.13, "magnetic_order": "none"}, "notes_on_the_results": {"notes": ["The gap with spin–orbit coupling is HSE06's, less the 0.03 eV that the coupling takes from the gap in r²SCAN on this structure."]}, "run_times": {"this_property": ["HSE06 single point with band energies (7 atoms, 90 k-points, bands at 6 k-points): 63 s on 16 vCPUs (Intel Xeon).", "r²SCAN single point, 2 runs (7 atoms): 6 s (45 k-points) and 15 s (180 k-points) on 4 vCPUs (AMD EPYC).", "r²SCAN single point with band energies, 2 runs (7 atoms, 45 k-points): 9 s (bands at 16 k-points) and 18 s (bands at 79 k-points) on 4 vCPUs (AMD EPYC).", "r²SCAN+SOC single point with band energies (7 atoms, 45 k-points, with a search for the band edges over many further k-points): 31 s on 16 vCPUs (Intel Xeon).", "Together these used 28 vCPU-minutes.", "Of these, the runs added for a study of the band edges with spin–orbit coupling (methods run: r²SCAN, r²SCAN+SOC) used 11 vCPU-minutes.", "A calculation may also rest on runs that weren't added for it."]}}